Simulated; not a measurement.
{"formula": "CuMg4O5", "space_group": "C2/m", "property": "phonon spectrum", "method": {"name": "harmonic phonons by finite displacements in r²SCAN", "program": "The DFT code for the forces and phonopy 4.13 for the interpolation, with our own scripts for the force constants and sums", "known_error": "In our tests of r²SCAN on magnetic insulators, mostly with a U, the highest optical frequency at Γ, without any longitudinal shift, was typically 1% from the measured one and at worst 35% (17 crystals), and the entropy, which lacks the spins' part, up to 22% too low (4)."}, "notes": ["The force constants are from frozen waves at 8 distinct wavevectors, on a superlattice that is at least 8 Å across.", "In its magnetic state the force constants repeat in a cell 2 times the primitive one, in which modes are counted.", "The LO–TO splitting is from Born charges and ε∞ found by perturbation theory with PBEsol+U, on the crystal as relaxed in PBEsol+U, with a U of 7 eV on Cu, so the longitudinal modes and the highest frequency are less sure than the rest.", "The modes are counted in a larger cell than the crystal's primitive one, and each wave holds several of the crystal's own. So Γ, the zone's boundary and a wave that doubles the cell are here the larger cell's, and no frequency counts as the crystal's value at one of those.", "On a superlattice under 10 Å across the displacements may be off by 5% or more, since it has few of the long waves on which they rest.", "The sums over the modes are given whether or not the crystal survives to each temperature, and leave out anharmonicity, thermal expansion and the spins' part.", "An instability between the calculated wavevectors could be missed, as could a weak one to a uniform strain.", "The Debye temperature is that of a Debye spectrum with the same mean frequency, and can lie far from the usual one, which rests on the sound waves.", "The dispersion's lines are in the reciprocal axes of the conventional cell, and run from Γ up to the wave that doubles the cell in which modes are counted, so each point also has the modes that are folded onto it. A point with * is interpolated, which is least sure for the lowest branches, and can make a real mode imaginary. At ζ = 0 the longitudinal modes have their shift for that direction. On a superlattice under 10 Å across, a low mode with * can be off by half or more, as one was in our test of HfVGe. The moments make some equivalent directions unlike. Each line is only one of those, and its indices don't say which.", "Wavevectors q are in the reciprocal axes of the conventional cell.", "The remaining notes are on the crystal's structure and ground state.", "r²SCAN can choose the wrong magnetic order, or give one to a crystal that really has none."], "caution": "The crystal's structure or ground state is in some doubt; see the notes after the results.", "values": {"has_imaginary_modes": false, "highest_frequency_cm-1": 684, "dispersion_in_the_larger_cell_cm-1": {"(ζ, 0, 0)": {"ζ = 0": [0, 0, 0, 147, 155, 171, 191, 193, 207, 225, 236, 251, 263, 263, 278, 283, 284, 286, 287, 290, 316, 322, 328, 337, 341, 346, 348, 364, 367, 379, 382, 400, 407, 409, 411, 414, 421, 422, 424, 432, 455, 456, 458, 462, 476, 480, 482, 494, 500, 524, 525, 532, 533, 554, 576, 576, 583, 606, 627, 672], "ζ = 1/2*": [49, 62, 94, 132, 155, 170, 177, 186, 191, 229, 239, 255, 257, 266, 272, 281, 285, 287, 290, 293, 308, 316, 321, 334, 343, 351, 353, 359, 369, 375, 392, 401, 407, 411, 411, 418, 422, 424, 426, 429, 438, 448, 472, 474, 475, 482, 486, 495, 499, 512, 518, 535, 551, 557, 568, 577, 580, 583, 651, 677], "ζ = 1": [92, 97, 118, 127, 155, 157, 170, 191, 191, 202, 240, 241, 260, 272, 275, 275, 281, 284, 291, 292, 297, 315, 321, 336, 349, 355, 359, 366, 373, 377, 389, 393, 399, 402, 411, 417, 425, 428, 429, 433, 444, 444, 473, 473, 484, 487, 492, 496, 497, 508, 509, 541, 552, 559, 563, 567, 575, 585, 663, 682]}, "(0, ζ, 0)": {"ζ = 0": [0, 0, 0, 145, 155, 171, 191, 193, 208, 222, 225, 251, 259, 263, 263, 278, 283, 284, 286, 287, 316, 322, 328, 337, 341, 346, 354, 364, 367, 379, 382, 398, 407, 409, 411, 421, 422, 424, 432, 440, 444, 455, 458, 462, 476, 480, 482, 494, 500, 524, 525, 532, 540, 554, 576, 576, 583, 606, 614, 627], "ζ = 1/2*": [132, 159, 186, 193, 195, 201, 213, 217, 227, 231, 236, 241, 245, 249, 258, 269, 270, 291, 293, 298, 320, 320, 328, 332, 340, 341, 349, 350, 371, 376, 380, 389, 392, 392, 396, 397, 409, 415, 423, 430, 434, 437, 441, 473, 474, 474, 486, 488, 498, 501, 521, 537, 541, 558, 563, 572, 587, 595, 623, 642], "ζ = 1": [92, 97, 118, 127, 155, 157, 170, 191, 191, 202, 240, 241, 260, 272, 275, 275, 281, 284, 291, 292, 297, 315, 321, 336, 349, 355, 359, 366, 373, 377, 389, 393, 399, 402, 411, 417, 425, 428, 429, 433, 444, 444, 473, 473, 484, 487, 492, 496, 497, 508, 509, 541, 552, 559, 563, 567, 575, 585, 663, 682]}, "(0, 0, ζ)": {"ζ = 0": [0, 0, 0, 147, 155, 171, 191, 193, 207, 225, 231, 251, 262, 263, 278, 283, 284, 286, 287, 288, 316, 322, 328, 337, 346, 348, 358, 364, 367, 379, 382, 407, 409, 411, 414, 421, 422, 424, 431, 432, 455, 456, 458, 462, 476, 480, 482, 494, 500, 524, 525, 532, 535, 554, 576, 576, 583, 590, 627, 655], "ζ = 1/4*": [116, 134, 137, 145, 151, 164, 192, 198, 210, 222, 236, 246, 253, 255, 260, 269, 274, 278, 303, 318, 328, 333, 335, 338, 348, 351, 358, 367, 388, 391, 395, 396, 403, 409, 412, 414, 414, 423, 435, 443, 455, 455, 463, 466, 473, 480, 482, 490, 500, 512, 529, 535, 539, 540, 555, 566, 577, 590, 645, 647], "ζ = 1/2": [92, 97, 118, 127, 155, 157, 170, 191, 191, 202, 240, 241, 260, 272, 275, 275, 281, 284, 291, 292, 297, 315, 321, 336, 349, 355, 359, 366, 373, 377, 389, 393, 399, 402, 411, 417, 425, 428, 429, 433, 444, 444, 473, 473, 484, 487, 492, 496, 497, 508, 509, 541, 552, 559, 563, 567, 575, 585, 663, 682]}}, "density_of_states": {"bin_width_cm-1": 40, "percent_of_modes": [0, 0, 1, 4, 5, 6, 9, 9, 8, 11, 13, 10, 6, 6, 6, 3, 1, 0]}, "mean_frequency_cm-1": 375, "mean_frequency_by_element_cm-1": {"Cu": 204, "Mg": 344, "O": 433}, "debye_temperature_of_the_mean_frequency_K": 719, "widest_gap_cm-1": 0, "zero_point_energy_meV_per_atom": 69.7, "vibrational_free_energy_meV_per_atom": {"50 K": 70, "100 K": 69, "200 K": 64, "298 K": 51, "600 K": -22, "1000 K": -176}, "vibrational_entropy_J_per_K_mol_atoms": {"50 K": 0.3, "100 K": 2.1, "200 K": 8.8, "298 K": 15.4, "600 K": 30.4, "1000 K": 42.6}, "isochoric_heat_capacity_J_per_K_mol_atoms": {"50 K": 1.0, "100 K": 5.3, "200 K": 14.2, "298 K": 18.9, "600 K": 23.2, "1000 K": 24.3}, "isochoric_specific_heat_at_298_K_J_per_g_K": 0.784, "mean_on_site_force_constant_N_per_m": {"Cu": 190, "Mg": 187, "O": 190}, "rms_displacement_along_one_axis_at_298_K_Å": {"Cu": 0.066, "Mg": 0.066, "O": 0.067}, "rms_displacement_along_one_axis_at_0_K_Å": {"Cu": 0.039, "Mg": 0.048, "O": 0.052}, "rms_displacement_by_axis_at_298_K_Å": {"Cu": {"a": 0.062, "b": 0.062, "c": 0.072}, "Mg": {"a": 0.066, "b": 0.063, "c": 0.068}, "O": {"a": 0.066, "b": 0.065, "c": 0.068}}}, "structure": {"cell": {"a": 15.136, "b": 4.151, "c": 3.013, "beta": 97.67}, "sites": [["Cu", "2a", 0, 0, 0], ["Mg", "4i", 0.2007, 0, 0.2177], ["Mg", "4i", 0.3995, 0, 0.3806], ["O", "2b", 0, 0.5, 0], ["O", "4i", 0.1038, 0, 0.6681], ["O", "4i", 0.2999, 0, 0.7848]], "relaxed_in": "r²SCAN", "starting_structure": "a calculated one from the Alexandria database"}, "ground_state": {"method": "r²SCAN", "program": "dft", "energy_above_hull_meV_per_atom": 37, "magnetic_order": "antiferromagnetic"}, "notes_on_the_results": {"notes": ["At Γ the optical modes are at 145, 155, 171, 191, 193, 207, 222, 225, 251, 259, 263, 263, 278, 283, 284, 286, 287, 316, 322, 328, 337, 341, 346, 348, 364, 367, 379, 382, 398, 407, 409, 411, 414, 421, 422, 424, 432, 440, 455, 457, 458, 462, 476, 480, 482, 494, 500, 524, 525, 532, 540, 554, 576, 576, 583, 606 and 627 cm⁻¹. That is without the field of a longitudinal wave, with which the highest is 684 cm⁻¹.", "On the zone's boundary, where a wave doubles the cell, the lowest mode at each point is 92 cm⁻¹ at q = (1, 0, 0), 121 cm⁻¹ at q = (1/2, 0, −1/4), 132 cm⁻¹ at q = (1/2, 1/2, 0), 137 cm⁻¹ at q = (1/2, 0, 1/4) and 146 cm⁻¹ at q = (0, 1/2, 1/4). The softest has 65% of its kinetic energy on Cu, 19% on O and 16% on Mg, and moves the atoms mostly along c. Cu moves furthest.", "The spectrum has no gap wider than 6 cm⁻¹.", "The forces are those of its calculated antiferromagnetic order at 0 K.", "The remaining notes are on the crystal's structure and ground state.", "The crystal's relaxation began in space group Immm with 10 atoms in the primitive cell, and didn't keep that symmetry.", "Against the structure on which the magnetic orders were first compared, the lowest one's relaxation strains the crystal by up to 4.4% and shifts atoms by up to 0.19 Å.", "Without a U, the gap in r²SCAN of a compound with moments on an open d shell can be several times too narrow."]}, "run_times": {"this_property": ["r²SCAN single point, 271 runs (spin-polarised): from 33 s (40 atoms, 80 k-points) to 2.8 min (80 atoms, 40 k-points) on 16 vCPUs, summing to 6.9 h.", "PBEsol+U single point, 3 runs (40 atoms, spin-polarised): from 14 s (36 k-points) to 37 s (120 k-points) on 16 vCPUs (AMD EPYC), summing to 65 s.", "PBEsol+U search for the lowest filling of the orbitals (40 atoms, 8 k-points, spin-polarised, light settings): 35 s on 4 vCPUs (AMD EPYC).", "PBEsol+U relaxation (40 atoms, 36 k-points, spin-polarised, 6 steps): 33 s on 16 vCPUs (AMD EPYC).", "PBEsol+U single point with band energies, 3 runs (40 atoms, 120 k-points, spin-polarised): from 43 s (bands at 15 k-points) to 88 s (bands at 84 k-points) on 16 vCPUs (AMD EPYC), summing to 3.3 min.", "PBEsol+U DFPT permittivity and Born charges with their ground state (40 atoms, 48 k-points, 4×4×4 k-mesh for the field's response in a reduced basis, spin-polarised): 16 min on 16 vCPUs (AMD EPYC).", "phonopy, phonon spectrum and thermal properties from given force constants (20 atoms): 11 s on 4 vCPUs (AMD EPYC).", "phonopy, phonon density of states from given force constants (20 atoms): 6 s on 4 vCPUs (AMD EPYC).", "phonopy, phonon dispersion from given force constants (20 atoms): 2 s on 4 vCPUs (AMD EPYC).", "Together these used 116 vCPU-hours."]}}